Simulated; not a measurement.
{"formula": "CaScGa2", "space_group": "Amm2", "property": "orbital make-up of the electronic states", "method": {"name": "r²SCAN, with Löwdin's projections of the states", "program": "our DFT code", "known_error": "In our tests on 61 crystals, our DFT code and VASP agreed within 0.05 eV on a centre and 1 point on a share nine times in ten, but another choice of orbitals often changes a share by 10 to 60% of itself, and typically moves a centre by 0.1 eV, or by 0.3 for an early metal's d and 0.7 for a metal's p."}, "notes": ["Our DFT code projects the states on free atoms' orbitals, made orthogonal by Löwdin's method, and our own script averages over energy, so counts and shares are approximate.", "A shell's centre is the mean energy of the middle 80% of its filled states, over all its element's atoms, and its marks are the means around their 10% and 90% points. Its count includes its share of the bonds, so a formally empty shell has one too.", "Energies are from the Fermi level, and states are counted down to −17 eV. A shell may have gaps between its marks, so its centre is a mean and needn't be a level. Weight in a distant band can pull a mark far out, and the centre too.", "Densities of states are of both spins, and are converged to about 5%, except beside narrow peaks and in dips. Those at the Fermi level are averaged over about 0.1 eV, so beside a steep edge they take in its tail.", "The rest of the states lies in shells that aren't named, such as most elements' outer s, or in no orbital, as between the atoms. Most metals' empty p shells aren't projected on, so their neighbours' counts and shares take in part of that weight.", "The empty d shell of Ca is projected on for the shares, and not for the counts.", "The d shells of Ca and Sc are wide enough to take in part of the neighbours' states, so their weight in the filled states and at the Fermi level can be too high."], "values": {"filled_shells": {"Sc 3d": {"electrons_per_atom": 1.6, "centre_eV": -1.15, "lower_mark_eV": -4.7, "upper_mark_eV": -0.1}, "Ga 4s": {"electrons_per_atom": 1.3, "centre_eV": -6.05, "lower_mark_eV": -8.2, "upper_mark_eV": -2.7}, "Ga 4p": {"electrons_per_atom": 2.8, "centre_eV": -1.76, "lower_mark_eV": -5.5, "upper_mark_eV": -0.3}}, "states_at_the_fermi_level_per_eV_per_atom": 0.43, "mean_states_per_eV_per_atom_in_ranges_from_the_fermi_level": {"−1.5 to 0 eV": 0.76, "−0.3 to 0 eV": 0.82, "0 to 0.3 eV": 0.3, "0 to 1.5 eV": 0.61}, "shares_at_the_fermi_level_percent": {"Sc 3d": 42, "Ga 4p": 41, "Ca 3d": 13, "Ga 4s": 1, "the rest": 3}, "states_at_the_fermi_level_per_eV_per_atom_of_its_element": {"Ca 3d": 0.23, "Sc 3d": 0.71, "Ga 4s": 0.008, "Ga 4p": 0.35}}, "structure": {"cell": {"a": 4.069, "b": 4.139, "c": 10.836}, "sites": [["Ca", "2a", 0, 0, 0], ["Sc", "2b", 0.5, 0, 0.2774], ["Ga", "2a", 0, 0, 0.7231], ["Ga", "2b", 0.5, 0, 0.5796]], "relaxed_in": "r²SCAN", "starting_structure": "a calculated one from the Open Quantum Materials Database"}, "ground_state": {"method": "r²SCAN", "program": "our DFT code", "energy_above_hull_meV_per_atom": 70, "magnetic_order": "none"}, "notes_on_the_results": {"notes": ["Within 1.5 eV of the Fermi level the density of states, per eV and atom and averaged over about 0.1 eV, is highest (0.99) at +0.60 eV. Within 1.5 eV of the Fermi level it is lowest (0.28) at +0.15 eV."]}, "run_times": {"this_property": ["Our DFT code, r²SCAN single point with density of states, 2 runs (4 atoms, 9×9×9 k-mesh, 4,624-point k-mesh for the density of states): 32 to 35 s each on 16 vCPUs (Intel Xeon).", "Of these, the runs added for the analysis of the shells (methods run: r²SCAN) used 9.3 vCPU-minutes.", "Of these, the runs added for the analysis of the Fermi level (methods run: r²SCAN) used 8.5 vCPU-minutes.", "A calculation may also rest on runs that weren't added for it."]}}